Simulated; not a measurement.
{"property": "capture of carriers at a defect's level", "host": "wurtzite GaN", "formula": "GaN", "space_group": "P6_3mc", "defect": "B on a site of Ga next to an interstitial N", "symbol": "B_Ga–N_i", "level": "(+2/+1)", "method": "Every value is calculated by DFT, and not measured, in our plane-wave PAW DFT code. Each is under its method's name: the screened hybrid HSE06; DD-r²SCAN, which is r²SCAN with a share of 1/ε∞ = 0.184 of unscreened exact exchange; the middle-range hybrid HISS; or plain r²SCAN, whose gap is too narrow. The cell has 156 sites, on r²SCAN's lattice, with one mean-value k-point and smooth cutoffs centred on 480 eV (HSE06 and HISS) and 510 eV (DD-r²SCAN and r²SCAN). Each charge's start came from a search of many sites, shapes and spins in r²SCAN and HSE06, on an earlier build. HSE06 relaxed those starts. To find two states that a downhill path joins, one charge's structure is then given the other charge and relaxed. Each method relaxed both states at those spins, and followed each along the line through the minima, with closed shells kept unpolarised. Lower electronic states were searched for at both minima's structures, and not at the other points. The points take a looser SCF tolerance than the default, which moved a test's energy by under 0.2 meV. Where the carrier leaves its orbital on the defect, the difference of the two curves is extended as a straight line. Levels have Kumagai and Oba's correction (Phys. Rev. B 89, 195205), and count from that method's own band edges. The ions beyond the cell are added, as a second vibration that a point charge displaces, to the relaxation energies, Huang–Rhys factors, light, barriers and cross-sections. Cross-sections follow Alkauskas, Yan and Van de Walle (Phys. Rev. B 90, 075202), on each method's anharmonic curves. All take HSE06's electron–phonon coupling with the bands within 26 meV of the edge, uncorrected for the cell's charge, and a point charge's Sommerfeld factor at HSE06's harmonic mean mass. That analysis is by our own code. There is no spin–orbit coupling, dispersion term, vibrational entropy or narrowing of the gap by vibrations.", "lab_check": {"result": "This kind missed most of the marks that were set before it was compared with measurements. Only its levels passed. The figures are HSE06's, mostly for Si, Ge and GaN, and no gate oxide or silicon nitride was checked.", "levels": "Passed in HSE06 and DD-r²SCAN, and missed in the other two. 55 of 57 were found, and missed by 0.13 eV on average (10% of the gap), and by up to 0.67. DD-r²SCAN's missed by 0.13, HISS's by 0.18 and r²SCAN's by 0.28. Differences within a host missed by 0.14 eV, which is 90% of their mean size, though those over 0.2 eV had the right sign in 93% of pairs. The only three in oxides (Ga₂O₃ and ZnO) were all about 0.4 eV too shallow (34 to 71% of their depth). HSE06's gaps of GaN and AlN are 8% too narrow, and the other hybrids' 5 to 16% too wide. Oxides' gaps may be further off.", "relaxation_energies": "Missed. 20 were too large by 0.17 eV on average (53% of the measured mean), as an offset and not a factor, and the other hybrids' were larger still. In GaN about 0.07 eV of that comes from how the measured ones are defined. Changes within a host were good to 28%, and those over 0.1 eV had the right sign in 96% of pairs. Ten phonon energies were 37% too low, largely as they leave out the ions beyond the cell.", "light": "Missed. All 16 energies were too low, by 0.45 eV on average (17%; DD-r²SCAN's missed by 12% and HISS's by 11%) and by up to 1.3 in ZnO, though changes over 0.2 eV within a host all had the right sign. Ten widths in GaN were within 11% on average, but their order was unreliable.", "cross_sections": "Missed badly. 30 of 44 got a value. The 16 that release under three times their relaxation energy were off by a median factor of 10, and by up to 10⁵. The other 14 were off by a median factor of about 6,000, and by up to 10¹⁰ or more, nearly all too low, as were all 7 at attractive centres.", "barriers": "Missed. The cross-sections' own had a value for only 11, which missed by 0.02 eV on average, or as much as their size. Of the 16 classical barriers on the curves, 8 were under 0.1 eV, and the rest were 0.12 to 2.3 eV. So a high barrier or a small cross-section here doesn't show that the real capture is slow."}, "known_error": "A random sample, of 69 levels of 25 defects, was repeated in HSE06 in a cell about twice as large, at one k-point. In gaps over 2 eV the levels moved by 0.3% of the gap on average, the relaxation energies by 1.5% of their mean and the barriers by 5% of theirs. In narrower gaps those were 1.3%, 7% and 27%, the last mostly in a few cases. Cross-sections typically moved under twofold, but at worst by over 10⁵ (in Ge). By the later, fuller set of those repeats, about one in nine distances between the minima, and one in seven Huang–Rhys factors, moved by 10% or more. Searching 26 crossings in all coordinates changed their barriers by about 20% of their mean, and lowered 5 by over 0.1 eV. In a small cell, VASP's HSE06 repeated 172 sums of the two relaxation energies to 0.3% of their mean in the wider gaps, and to 0.5% in the narrower. In one more it ended in another electronic state, and was 55% higher. A barrier that rests on an extended curve is rough. Searching 61 defects again, with three times the random moves, found a lower state at 7 of their 183 stable charges (4%).", "definitions": "Q is the mass-weighted distance along the straight line from the higher charge's minimum (x = 0) to the lower's (x = 1). A charge's relaxation energy is its energy at the other's structure above its own minimum. Its phonon energy is from the cell's curvature along Q about that minimum, and its Huang–Rhys factor counts the phonons in its relaxation. A barrier on the curves is the least classical energy at which the two states meet, with the carrier at its band's edge. Tunnelling or a crossing off the line can make a real activation energy far lower, and a repulsive centre's field adds to it. Marcus's is (released − λ)²/4λ, for the mean relaxation energy λ, where the two are within twofold. A capture is inverted if it releases more than the final charge's relaxation energy. Light's energies are vertical ones, between the level and that band's edge. They're given where they lie in the gap and both charges keep the carrier on the defect, and don't show that it glows. A width is at half height, for a Gaussian. It takes one vibration along the line for all those in the cell, and so is narrower than they would give wherever soft and stiff ones both take part. A cross-section is for direct capture by many phonons alone, into one final structure, and is the coefficient over √(3kT/m), with the density-of-states mass. It leaves out capture through excited or hydrogen-like states, other vibrations, Auger capture and light, so a real one can be far larger. The carrier is taken to be in its band, though many oxides trap holes by themselves. A host's atom between the sites, with an empty site beside it, has sometimes just swung aside by about 1 Å, with its bonds whole. A small v is a vacancy.", "notes_with_values_in_HSE06_unless_they_name_another_method": ["Some of these results are doubtful; see the notes after them."], "band_gap_eV": {"HSE06": 3.21, "DD-r²SCAN": 3.69, "HISS": 4.06, "r²SCAN": 2.36}, "level_above_valence_band_eV": {"HSE06": 0.58, "DD-r²SCAN": 0.67, "HISS": 0.86, "r²SCAN": 0.01}, "distance_between_the_minima_u½Å": {"HSE06": 3.72, "DD-r²SCAN": 3.71, "HISS": 3.67, "r²SCAN": 4.15}, "longest_move_of_an_atom_Å": {"HSE06": 0.51, "DD-r²SCAN": 0.51, "HISS": 0.47, "r²SCAN": 0.67}, "part_of_each_relaxation_energy_from_ions_beyond_the_cell_eV": 0.14, "states": [{"charge": 2, "net_spin_μB": 1, "structure_in_HSE06": "One B lies 0.40 Å from a 4-fold site of Ga, with 4 N at 1.55 to 1.63 Å. One N lies 0.84 Å from a 4-fold site of N, with 1 N at 1.17 Å and 1 B at 1.55 Å. Those two atoms are 1.55 Å apart. Of the host's other atoms, these have drawn apart: Ga–N from 1.95 to 2.57 Å.", "relaxation_energy_eV": {"HSE06": 0.99, "DD-r²SCAN": 1.0, "HISS": 1.24}, "phonon_energy_meV": {"HSE06": 36, "DD-r²SCAN": 36, "HISS": 35}, "Huang_Rhys_factor": {"HSE06": 25.0, "DD-r²SCAN": 25.0, "HISS": 33.0}}, {"charge": 1, "net_spin_μB": 2, "structure_in_HSE06": "One B lies on a 4-fold site of Ga, with 4 N at 1.60 to 1.65 Å. One N lies 0.76 Å from a 4-fold site of N, with 1 N at 1.26 Å, 1 B at 1.61 Å and 1 Ga at 2.12 Å. Those two atoms are 1.61 Å apart. Of the host's other atoms, these have drawn apart: Ga–N from 1.95 to 2.58 Å.", "relaxation_energy_eV": {"HSE06": 1.41, "DD-r²SCAN": 1.46, "HISS": 1.57, "r²SCAN": 0.99}, "phonon_energy_meV": {"HSE06": 53, "DD-r²SCAN": 53, "HISS": 52}, "Huang_Rhys_factor": {"HSE06": 25.0, "DD-r²SCAN": 26.0, "HISS": 29.0}}], "electron_capture": {"reaction": "B_Ga–N_i(+2) + e⁻ → B_Ga–N_i(+1)", "centre": "attractive", "energy_released_eV": {"HSE06": 2.63, "DD-r²SCAN": 3.02, "HISS": 3.2, "r²SCAN": 2.36}, "barrier_on_the_curves_eV": {"HSE06": "not found, as the level stops moving", "DD-r²SCAN": "not found, as the level stops moving", "HISS": "not found, as the level stops moving"}, "Marcus's_barrier_eV": {"HSE06": 0.42, "DD-r²SCAN": 0.64, "HISS": 0.57}, "emitted_light_eV": {"HSE06": 1.22, "DD-r²SCAN": 1.55, "HISS": 1.63, "r²SCAN": 1.37}, "no_cross_section": "The curves give none."}, "hole_capture": {"reaction": "B_Ga–N_i(+1) + h⁺ → B_Ga–N_i(+2)", "centre": "repulsive", "energy_released_eV": {"HSE06": 0.58, "DD-r²SCAN": 0.67, "HISS": 0.86, "r²SCAN": 0.01}, "barrier_rests_on_an_extended_curve_in": "HSE06, DD-r²SCAN and HISS", "barrier_on_the_curves_eV": {"DD-r²SCAN": 0.07, "HISS": 0.06}, "Marcus's_barrier_eV": {"HSE06": 0.08, "DD-r²SCAN": 0.06, "HISS": 0.05}, "absorbed_light_that_frees_the_carrier_eV": {"HSE06": 1.99, "DD-r²SCAN": 2.14, "HISS": 2.43, "r²SCAN": 1.0}, "doubts_on_the_cross_section": "With the coupling at B_Ga–N_i(+1) instead, HSE06 gives 9.1e-18 cm², though that coupling may be another orbital's.", "direct_multiphonon_cross_section_at_300_K_cm²": {"HSE06": 1.1e-16, "DD-r²SCAN": 3.4e-16, "HISS": 5e-16}, "its_range_among_the_hybrids_in_decades": 0.7, "in_HSE06": {"coupling_eV_per_u½Å": 0.12, "coupling_taken_at": "B_Ga–N_i(+2)", "Sommerfeld_factor_at_300_K": 0.0056, "coefficient_at_300_K_cm³_per_s": 1.1e-09, "cross_section_cm²": {"150 K": 8e-18, "450 K": 4.2e-16}, "its_activation_energy_near_300_K_eV": 0.1}}, "agreement_between_methods": {"the_level_lies": {"in the gap's lower half": "HSE06, DD-r²SCAN, HISS and r²SCAN"}, "the_electron's_capture_is": {"inverted": "HSE06, DD-r²SCAN and HISS"}, "the_hole's_capture_is": {"not inverted": "HSE06, DD-r²SCAN and HISS"}, "range_of_λ_among_the_hybrids_as_percent_of_its_mean": 16}, "atoms_in_HSE06": {"orbital_that_takes_the_carrier": "By Löwdin's projections at x = 0.4 and one k-point, which can make like atoms differ, it has 39% on N1 (mostly p) and 36% on N2 (mostly p), and 2% on the half of the atoms that is furthest from the defect.", "bonds_and_near_distances_that_change_most_Å_from_+2_to_+1": ["Ga3–N1 2.847 → 2.120", "N2–Ga1 2.171 → 1.966", "N2–Ga2 2.061 → 1.966", "N2–N1 1.167 → 1.259", "B1–N1 1.549 → 1.614", "Ga4–N6 1.993 → 1.937"], "columns": "atom | place at x = 0, in Å from the defect's middle | move to x = 1, in Å | moments at x = 0 and 1, in μB | Bader charges likewise", "nearest_atoms": ["B1 | 0.58 -0.46 0.23 | -0.09 0.04 -0.10 | 0.03 0.07 | 2.23 2.20", "N1 | -0.58 0.46 -0.23 | -0.13 -0.17 -0.46 | 0.45 0.75 | -0.46 -0.75", "N2 | -1.69 0.78 -0.41 | -0.03 0.08 0.23 | 0.27 0.69 | -0.45 -0.71", "N3 | 0.34 -1.89 -0.39 | 0.01 -0.03 -0.03 | 0.03 0.03 | -1.81 -1.80", "N4 | 1.77 0.44 -0.38 | -0.05 0.02 -0.03 | 0.02 0.03 | -1.80 -1.80", "N5 | 0.33 -0.32 1.83 | -0.06 0.03 -0.07 | 0.00 0.00 | -1.76 -1.78", "Ga1 | -1.42 2.84 0.22 | 0.00 -0.08 0.02 | 0.04 0.06 | 1.67 1.70", "Ga2 | -3.26 -0.41 0.21 | 0.05 0.06 0.03 | 0.05 0.06 | 1.68 1.70", "Ga3 | -1.38 0.67 -2.96 | 0.10 -0.06 0.25 | 0.00 0.05 | 1.65 1.70", "N6 | 0.24 -0.27 -3.11 | 0.06 -0.04 -0.08 | 0.00 0.04 | -1.67 -1.67", "Ga4 | 0.28 -0.30 -5.10 | -0.01 0.00 -0.03 | 0.00 0.01 | 1.69 1.70"]}, "curves_in_HSE06": {"columns": "x | Q in u½Å | the cell's energy in eV above its own minimum, of B_Ga–N_i(+2) | of B_Ga–N_i(+1). Brackets mark a point that the curve leaves out, as one charge's electrons are changing their state there or before it, and a dash one that wasn't obtained.", "points": ["-0.84 | -3.14 | 2.563 | (3.293)", "-0.63 | -2.36 | 1.398 | (2.291)", "-0.44 | -1.63 | 0.615 | 1.678", "-0.32 | -1.18 | 0.297 | 1.456", "0.00 | 0.00 | 0.000 | 1.268", "0.20 | 0.74 | 0.065 | 1.185", "0.40 | 1.49 | 0.195 | 0.937", "0.60 | 2.23 | 0.343 | 0.542", "0.80 | 2.97 | (0.504) | 0.164", "1.00 | 3.72 | (0.851) | 0.000", "1.19 | 4.43 | (1.274) | 0.194", "1.33 | 4.96 | – | 0.623", "1.49 | 5.52 | – | 1.429", "1.64 | 6.08 | – | 2.642"]}, "host_crystal": {"primitive_cell_Å": ["3.1839 0.0000 0.0000", "-1.5920 2.7574 0.0000", "0.0000 0.0000 5.1846"], "supercell_matrix": [[3, -1, 1], [-2, -3, 2], [1, -2, -2]], "nearest_image_Å": 12.6, "means_over_directions_in_r²SCAN": {"optical_permittivity": 5.43, "static_permittivity": 9.95, "mean_longitudinal_optical_phonon_meV": 91}, "masses_of_one_band_and_valley_in_HSE06": {"electron": {"density_of_states": 0.2, "harmonic_mean": 0.2}, "hole": {"density_of_states": 1.4, "harmonic_mean": 0.51}}}, "notes_on_the_results": {"notes_with_values_in_HSE06_unless_they_name_another_method": ["This B_Ga–N_i(+2) lies 0.36 eV above the lowest that was found at that charge, and so is metastable. The level between the two charges' lowest states is at 0.94 eV from the valence band's edge.", "In HSE06, DD-r²SCAN and HISS the level stops moving along the line before it reaches the conduction band. An excited state, which an extended curve may follow, or other motions could still take it there, so this doesn't show that electrons are captured slowly.", "In HSE06, DD-r²SCAN and HISS the carrier changes its orbital on the defect between the minima. The curves keep to one orbital, so barriers beyond that change are less sure.", "In r²SCAN the two states didn't keep one localised orbital and their own minima along the line, so there are no curves."]}, "run_times": ["HSE06 relaxation and search for lower electronic states in our DFT code, 4 runs (157 atoms): 22 to 56 s each on one H100.", "HSE06 in our DFT code: both charges' relaxations, the points of both curves, and the searches for lower electronic states (157 atoms): 224 s on one H100.", "HSE06 relaxation of the perfect supercell, and band edges in the primitive cell, in our DFT code (156 atoms): 19 s on one H200.", "HSE06 electron–phonon couplings with the band edges in our DFT code (157 atoms): 171 s on one H100.", "DD-r²SCAN in our DFT code: both charges' relaxations, the points of both curves, and the searches for lower electronic states (157 atoms): 262 s on one H100.", "DD-r²SCAN relaxation of the perfect supercell, and band edges in the primitive cell, in our DFT code (156 atoms): 17 s on one H200.", "HISS in our DFT code: both charges' relaxations, the points of both curves, and the searches for lower electronic states (157 atoms): 471 s on one H100.", "HISS relaxation of the perfect supercell, and band edges in the primitive cell, in our DFT code (156 atoms): 28 s on one H200.", "r²SCAN in our DFT code: both charges' relaxations, the points of both curves, and the searches for lower electronic states (157 atoms): 1,269 s on 32 vCPUs (AMD EPYC 9755).", "r²SCAN relaxation of the perfect supercell, and band edges in the primitive cell, in our DFT code (156 atoms): 12 s on one H200."]}